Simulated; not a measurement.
{"formula": "MnRhAsO6", "space_group": "P-31c", "property": "Bader charges", "method": {"name": "r²SCAN+U (U = 1.7 eV on Mn), with Bader's analysis of the density", "program": "our DFT code", "known_error": "In our tests on over 100 crystals, our DFT code's and VASP's mean charges of an element differed by 0.01 e in the median, and by about 0.3 e at most, in perchlorates, where our DFT code's match a calculation with all the electrons."}, "notes": ["A Bader charge is not an oxidation state: in a salt it's usually smaller, and in an alloy it also counts how the atoms share the space.", "Our own script averages the atoms' charges, and gives any maximum of the density on a bond between two like atoms of a non-metal or metalloid to those atoms.", "Electrons between the atoms, as in an electride, count as an atom's unless the density has a maximum there.", "The remaining notes are on the crystal's structure and ground state.", "r²SCAN+U can choose the wrong magnetic order, or give one to a crystal that really has none."], "caution": "The crystal's structure or ground state is in some doubt; see the notes after the results.", "structure": {"cell": {"a": 4.938, "c": 8.734}, "sites": [["Mn", "2b", 0, 0, 0], ["Rh", "2c", "1/3", "2/3", 0.25], ["As", "2d", "2/3", "1/3", 0.25], ["O", "12i", 0.0186, 0.3624, 0.6328]], "relaxed_in": "r²SCAN+U (U = 1.7 eV on Mn)", "starting_structure": "a calculated one from the Alexandria database"}, "values": {"mean_charges_e": {"Mn": 1.82, "Rh": 1.7, "As": 2.84, "O": -1.06}, "mean_basin_volumes_Å3": {"Mn": 8.7, "Rh": 10.4, "As": 5.9, "O": 11.2}}, "ground_state": {"method": "r²SCAN+U", "program": "our DFT code", "energy_above_hull_meV_per_atom": 93, "magnetic_order": "ferrimagnetic", "kind_of_order_is_decided_in_this_method": false}, "notes_on_the_results": {"notes": ["The remaining notes are on the crystal's structure and ground state.", "The crystal comes out as a metal with its U, which suits insulators: a U favours moments, and an order of charges or orbitals that would open a gap can be missed.", "The ground state leaves out spin–orbit coupling, which is strong on Rh, and can change or remove the moments, and with them the order and any gap."]}, "run_times": {"this_property": ["Our DFT code, r²SCAN+U single point with Bader charges (18 atoms, 768 k-points, spin-polarised): 59 s on 16 vCPUs (AMD EPYC)."]}}